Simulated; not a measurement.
{"formula": "CdZnTeSe", "space_group": "I2_12_12_1", "property": "second-order optical susceptibility", "method": {"name": "r²SCAN perturbation theory to third order, for the electrons at low frequency with the ions held, on the structure from r²SCAN+rVV10", "program": "The DFT code, with our own scripts for the figures over directions", "known_error": "In our tests on CdTe, ZnGeP₂, GaAs and ZnO, whose gaps in r²SCAN are under 1.5 eV, the largest entries were 1.2, 1.2, 1.35 and 3.2 times those measured with infrared light (ZnO's by Zu et al., arXiv:2304.14532), and a smaller entry was far rougher."}, "notes": ["The response has local fields but no excitons, and keeps r²SCAN's own gap, which is about 1.2 eV on its k-mesh, though a mesh can miss the band edges.", "d is half of χ⁽²⁾, in Voigt's notation with x, y and z along a, b and c. Symmetry, and Kleinman's at low frequency, gives the entries that aren't listed, and all change sign in the inverted crystal.", "A powder's d is Kurtz and Perry's root mean square over orientations, which ignores phase matching. The largest d is a size, without its sign.", "A direction in square brackets is a lattice vector's.", "The values leave out spin–orbit coupling.", "The remaining notes are on the crystal's structure and ground state.", "Without spin–orbit coupling, a narrow gap in r²SCAN+rVV10 of a compound of Sb, Te, Hg or Tl can be too wide as well as too narrow.", "With spin–orbit coupling a gap in r²SCAN+rVV10 is usually too narrow, so it needn't be nearer the real one than the gap without."], "values": {"powder_d_pm_per_V": 35.3, "largest_d_with_pump_and_harmonic_polarised_alike_pm_per_V": 48.3, "light_polarised_for_that_d": "along [221]", "d_pm_per_V": {"d14": -41.8}, "refractive_indices_for_light_polarised": {"along a": 2.685, "along b": 2.694, "along c": 2.665}, "miller_ratio_pm_per_V": 0.149}, "structure": {"cell": {"a": 6.113, "b": 6.133, "c": 11.994}, "sites": [["Cd", "4c", 0, 0.25, 0.1165], ["Zn", "4c", 0, 0.25, 0.6147], ["Te", "4a", 0.2758, 0, 0.25], ["Se", "4b", 0.25, 0.527, 0]], "relaxed_in": "r²SCAN+rVV10", "starting_structure": "a calculated one from the Open Quantum Materials Database"}, "ground_state": {"method": "r²SCAN+rVV10", "program": "dft", "energy_above_hull_meV_per_atom": 44, "magnetic_order": "none"}, "notes_on_the_results": {"notes": ["Miller's ratio is the powder's d over the cube of the mean linear susceptibility. The run bounds its own numerical error at 0.02 pm/V in an entry of d."]}, "run_times": {"this_property": ["r²SCAN DFPT Raman tensors and χ⁽²⁾ with their ground state (8 atoms, 4×4×4 k-mesh, 9×9×9 k-mesh for the density and further k-points of its own for the field's response): 10 min on 16 vCPUs (AMD EPYC)."]}}